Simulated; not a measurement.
{"formula": "SrFeNb2N4", "space_group": "Cmcm", "property": "relaxed structure and formation energy", "method": {"name": "r²SCAN", "program": "dft", "known_error": "On magnetic metals in our tests, it missed measured formation enthalpies by 0.08 eV per atom and volumes by 2% on average. Its competing phases and elements may have used any of our builds. Put on one zero, their energies agreed within 0.13 meV per atom in nine of ten, but about one magnetic run in fifty ended in another state."}, "notes": ["A learned potential took the relaxation's first steps, and DFT finished it. No distortion of lower symmetry was looked for, except any that an order of spins or orbitals brings, so the crystal may be unstable against one.", "The hull is built from a list of measured and predicted phases of these elements, in the same method. Most of those were relaxed by a learned potential and then loosely by DFT, which in a few left the potential's cell as it was.", "In our tests the cohesive energies of 22 transition metals missed by 0.4 eV per atom on average, and a compound carries its elements' errors in proportion.", "The states at the Fermi level are averaged over about 0.1 eV.", "A label such as N1 counts that element's sites, in the structure's order.", "Our list of phases has no other structure of this formula, so none was compared.", "A non-collinear magnetic order, of which none was calculated, may be lower.", "r²SCAN can give a metal moments that are too large, or that the real one lacks, and can choose the wrong order."], "caution": "Some of these results are doubtful; see the notes after them.", "structure": {"cell": {"a": 3.192, "b": 10.913, "c": 10.899}, "sites": [["Sr", "4c", 0, 0.1026, 0.25], ["Fe", "4c", 0, 0.8353, 0.25], ["Nb", "8f", 0, 0.3694, 0.0462], ["N", "4a", 0, 0, 0], ["N", "4c", 0, 0.4275, 0.25], ["N", "8f", 0, 0.2691, 0.6083]], "relaxed_in": "r²SCAN", "before_relaxation": {"source": "a calculated one from the Alexandria database", "space_group": "Cmcm", "cell": {"a": 3.195, "b": 10.969, "c": 10.924}, "sites": [["Sr", "4c", 0, 0.1031, 0.25], ["Fe", "4c", 0, 0.8368, 0.25], ["Nb", "8f", 0, 0.3683, 0.0487], ["N", "4a", 0, 0, 0], ["N", "4c", 0, 0.4251, 0.25], ["N", "8f", 0, 0.2674, 0.6106]]}}, "values": {"formation_energy_eV_per_atom": -0.989, "energy_above_hull_meV_per_atom": 53, "cohesive_energy_eV_per_atom": 5.8, "band_gap_eV": 0.0, "states_at_fermi_level_per_eV_per_atom": 0.22, "unenhanced_sommerfeld_coefficient_mJ_per_K2_per_mol_of_atoms": 0.52, "density_g_per_cm3": 6.74, "volume_Å3_per_atom": 11.87, "magnetic_order": "antiferromagnetic", "kind_of_order_is_decided_in_this_method": true, "net_moment_μB_per_formula_unit": 0.0, "dimensions_of_bonding": 3, "is_polar": false, "nearest_neighbours_Å": {"Fe–N": 1.89, "Nb–N": 2.01, "Sr–N": 2.49}, "neighbours": {"Sr": "8 N (2 at 2.49, 4 at 2.63 and 2 at 2.95 Å) and 3 Fe (1 at 2.92 and 2 at 3.00 Å) [1 more N at 3.55 Å]", "Fe": "4 N (2 at 1.89 and 2 at 1.92 Å) and 4 Nb at 2.76 Å [FeN₄ tetrahedron, angles 107 to 116°]", "Nb": "6 N at 2.01 to 2.31 Å, 2 Fe at 2.76 Å and 5 Nb (1 at 3.02, 2 at 3.19 and 2 at 3.22 Å) [NbN₆ octahedron, uneven bonds, angles 84 to 99°]", "N1": "4 Nb at 2.20 Å and 2 Sr at 2.95 Å", "N2": "2 Fe at 1.89 Å (116° apart), 2 Nb at 2.31 Å and 2 Sr at 2.49 Å", "N3": "1 Fe at 1.92 Å, 3 Nb (1 at 2.01 and 2 at 2.30 Å) and 2 Sr at 2.63 Å"}, "shortest_distances_of_other_pairs_Å": {"Sr–Sr": 3.19, "Fe–Fe": 3.19, "Sr–Nb": 3.61}, "lowest_mixture_of_other_formulas": [{"formula": "Nb5N6", "space_group": "P6_3/mcm", "share_of_atoms": 0.412, "formation_energy_eV_per_atom": -1.285, "structure_is_from": "the Materials Project"}, {"formula": "Sr2NbN3", "space_group": "C2/c", "share_of_atoms": 0.375, "formation_energy_eV_per_atom": -1.292, "structure_is_from": "the Materials Project"}, {"formula": "FeN", "space_group": "F-43m", "share_of_atoms": 0.164, "formation_energy_eV_per_atom": -0.15, "structure_is_from": "the Materials Project"}, {"formula": "Fe8N", "space_group": "I4/mmm", "share_of_atoms": 0.048, "formation_energy_eV_per_atom": -0.06, "structure_is_from": "the Materials Project"}], "energy_above_that_mixture_meV_per_atom": 53}, "notes_on_the_results": {"notes": ["Through its 8 N, Sr shares faces with 2 Sr, edges with 3 Fe and 10 Nb, and corners with 2 Sr, 2 Fe and 4 Nb. Through its 4 N, Fe shares edges with 3 Sr and 4 Nb, and corners with 2 Sr, 2 Fe (Fe–N–Fe 116°) and 2 Nb. Through its 6 N, Nb shares edges with 5 Sr, 2 Fe and 5 Nb, and corners with 2 Sr, 1 Fe and 3 Nb (Nb–N–Nb 148 to 180°).", "The formation energy is relative to fcc Sr (ferromagnetic in r²SCAN, unlike the real metal; the moments lower that metal by about 8 meV per Sr atom), ferromagnetic bcc Fe, bcc Nb and N₂ molecules.", "In its magnetic order, a distortion shifts atoms by up to 0.03 Å, which is averaged out in the structure that is given.", "It has no gap, as the valence and conduction bands overlap, by at least 0.39 eV.", "Without a U, r²SCAN may turn an insulating nitride with moments into a metal: in our tests HSE06 opened a gap of over 0.3 eV in 12 of 40 such metals."]}, "run_times": {"relaxation_and_ground_state": ["The learned potential PET-OMat, first guess at the structure, which DFT may not use (16 atoms): 10 s on 4 vCPUs (AMD EPYC).", "r²SCAN single point, 2 runs (16 atoms): 21 s (240 k-points, light settings) and 22 s (80 k-points, spin-polarised) on 4 vCPUs (Intel Xeon).", "r²SCAN single point, 24 runs (spin-polarised): from 6 s (16 atoms, 320 k-points, light settings) to 5.4 min (64 atoms, 192 k-points) on 16 vCPUs, summing to 20 min.", "r²SCAN relaxation, 13 runs: from 19 s (16 atoms, 450 k-points, spin-polarised, 5 steps) to 5.6 min (64 atoms, 192 k-points, spin-polarised, 8 steps) on 16 vCPUs, summing to 25 min.", "r²SCAN single point with band energies, 3 runs (32 atoms, 384 k-points, spin-polarised): from 65 s (bands at 59 k-points) to 5.5 min (bands at 364 k-points) on 16 vCPUs, summing to 9.9 min.", "Together these used 15 vCPU-hours."]}}